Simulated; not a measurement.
{"formula": "ZrFeZn4", "space_group": "F-43m", "property": "magnetocrystalline anisotropy and orbital moments", "method": {"name": "r²SCAN with spin–orbit coupling, in the projected form, by second variation, summed by tetrahedra", "program": "dft", "known_error": "On 20 ferromagnetic metals in our tests, given their measured structures and orders, it had the measured easy direction for 16 and the anisotropy constant within a factor of two for 10, but another order can reverse its sign. r²SCAN has no unique form for spins that can tilt. On 60 random magnets with small cells, in the DFT code but with smearing, older PAW data and coarser k-meshes, the spin–orbit part in its multicollinear form, which we trust less, differed from the projected form's by a median of 21%, and had the other sign for 6. In the projected form, second variation came within 10% of self-consistent runs for 56 of the 58 of those that had both."}, "notes": ["In the calculated order, spins are opposed in half of the Fe–Fe pairs at 5.00 Å and in all at 7.07 Å. The real crystal's pattern can be another.", "The anisotropy is for 0 K, and includes the dipolar energy. We haven't tested the orbital moments against measurements.", "The remaining notes are on the crystal's structure and ground state.", "r²SCAN puts the magnetic metals Cr, Fe and Co too low in energy beside many of their compounds, so one that has been made can seem unstable, most of all where that element is among its competing phases.", "r²SCAN can give a metal moments that are too large, or that the real one lacks, and can choose the wrong order."], "caution": "The crystal's structure or ground state is in some doubt; see the notes after the results.", "values": {"anisotropy_constant_MJ_per_m3": 0.15, "anisotropy_energy_meV_per_magnetic_atom": 0.081, "easy_axis": "[1 −1 1]", "direction_is_clear_of_the_k_point_error": true, "orbital_moments_μB": {"spins along [1 −1 1]": {"Zr": -0.023, "Fe": 0.056}, "spins along [110]": {"Zr": -0.006, "Fe": 0.056}}}, "structure": {"cell": {"a": 7.068}, "sites": [["Zr", "4a", 0, 0, 0], ["Fe", "4c", 0.25, 0.25, 0.25], ["Zn", "16e", 0.6245, 0.6245, 0.6245]], "relaxed_in": "r²SCAN", "starting_structure": "a calculated one from the Alexandria database"}, "ground_state": {"method": "r²SCAN", "program": "dft", "energy_above_hull_meV_per_atom": 114, "magnetic_order": "antiferromagnetic"}, "notes_on_the_results": {"notes": ["Spin–orbit coupling is added to the collinear state by second variation. In r²SCAN the spin moments within atomic spheres are Zr ±0.22, Fe ±2.61 μB.", "The easy axis is [1 −1 1]. Spins at right angles to it, along [110], cost 0.081 meV per magnetic atom more, so K = 0.148 MJ/m³, to within about 0.027 from the k-points and how they are summed. The order has less symmetry than the crystal, and this is for the domain whose spins are reversed by the shortest step along [101] and kept by that along [011].", "In meV per magnetic atom, the energy along [110] less that along [1 −1 1] is made of +0.059 from spin–orbit coupling in second variation with smearing, +0.030 from removing the smearing and −0.008 from the dipolar fields between the atoms (without a sample's shape). Half the change in each element's spin–orbit energy is Zr +0.033, Fe +0.019, Zn +0.005. That splits what two elements cause together equally between them, and would add up to the first part if second order were exact. The shares leave out what removing the smearing adds, so they are at best a rough guide to which element causes the anisotropy.", "Orbital moments are means over a site's atoms, projected on orthogonalised (Löwdin) atomic orbitals, in second variation, and positive where parallel to the atom's spin.", "The dipolar part is summed over the spin density of the run without spin–orbit coupling. It leaves out each atom's field on itself, taking an atom to be all the points that lie nearest to it.", "In its projected form, r²SCAN sees the spin density only along the direction that is being tested, so a tilt of the spins away from that direction has no exchange field.", "The finest k-mesh has 2,048 points. The directions' energies are summed on it by tetrahedra, which have no smearing but converge more slowly with the k-mesh. The density, the spin and orbital moments and the elements' shares have a Gaussian smearing of 0.1 eV. The PAW data and the cutoff, of 561 eV, are the defaults of the DFT code.", "The remaining notes are on the crystal's structure and ground state.", "In its magnetic order, a distortion strains the crystal by up to 0.5%, which is averaged out in the structure that is given."]}, "run_times": {"this_property": ["r²SCAN single point (12 atoms, 256 k-points, spin-polarised): 26 s on 4 vCPUs (Intel Xeon).", "NumPy and SciPy, dipolar sum over the spin density: 4 s on 4 vCPUs (Intel Xeon).", "r²SCAN single point with force-theorem magnetic anisotropy, continued from the converged state (12 atoms, 256 k-points, 2,048-point k-mesh for the non-self-consistent bands, spin-polarised): 5.5 min on 4 vCPUs (Intel Xeon).", "Together these used 24 vCPU-minutes."]}}